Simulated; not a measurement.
{"formula": "La4AlSn8", "space_group": "Pmm2", "property": "Bader charges", "method": {"name": "r²SCAN, with Bader's analysis of the density", "program": "our DFT code", "known_error": "In our tests on over 100 crystals, our DFT code's and VASP's mean charges of an element differed by 0.01 e in the median, and by about 0.3 e at most, in perchlorates, where our DFT code's match a calculation with all the electrons."}, "notes": ["Sites are numbered by element in the order of the structure's list, and are given only where an element's atoms differ by 0.05 e or more.", "A Bader charge is not an oxidation state: in a salt it's usually smaller, and in an alloy it also counts how the atoms share the space.", "Our own script averages the atoms' charges, and gives any maximum of the density on a bond between two like atoms of a non-metal or metalloid to those atoms.", "Electrons between the atoms, as in an electride, count as an atom's unless the density has a maximum there.", "The values leave out spin–orbit coupling."], "values": {"mean_charges_e": {"La": 1.39, "Al": 0.93, "Sn": -0.81}, "charges_of_unlike_sites_e": {"La1": 1.43, "La2": 1.33, "La3": 1.39, "La4": 1.41, "Sn1": -0.55, "Sn2": -1.37, "Sn3": -0.81, "Sn4": -0.79, "Sn5": -0.6, "Sn6": -0.89, "Sn7": -0.94, "Sn8": -0.55}, "mean_basin_volumes_Å3": {"La": 24.7, "Al": 13.5, "Sn": 33.1}}, "structure": {"cell": {"a": 4.483, "b": 4.635, "c": 18.165}, "sites": [["La", "1a", 0, 0, 0], ["La", "1b", 0, 0.5, 0.4884], ["La", "1c", 0.5, 0, 0.2048], ["La", "1d", 0.5, 0.5, 0.7012], ["Al", "1a", 0, 0, 0.7711], ["Sn", "1a", 0, 0, 0.3503], ["Sn", "1a", 0, 0, 0.6275], ["Sn", "1b", 0, 0.5, 0.1569], ["Sn", "1b", 0, 0.5, 0.8574], ["Sn", "1c", 0.5, 0, 0.5217], ["Sn", "1c", 0.5, 0, 0.8585], ["Sn", "1d", 0.5, 0.5, 0.0522], ["Sn", "1d", 0.5, 0.5, 0.3432]], "relaxed_in": "r²SCAN", "starting_structure": "a calculated one from the Alexandria database"}, "ground_state": {"method": "r²SCAN", "program": "our DFT code", "energy_above_hull_meV_per_atom": 17, "magnetic_order": "none"}, "run_times": {"this_property": ["Our DFT code, r²SCAN single point with Bader charges (13 atoms, 224 k-points): 26 s on 16 vCPUs (AMD EPYC)."]}}